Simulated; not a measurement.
{"formula": "Fr2CoSiO4", "space_group": "Cmc2_1", "property": "magnetic ground state among collinear orders", "method": {"name": "r²SCAN+U (U = 2.3 eV on Co)", "program": "dft", "known_error": "On oxides and halides with a U in our tests, it told rightly whether a magnet has a net moment or is an antiferromagnet in 158 of 184, missed measured ordered moments by 0.3 μB on average, and gave an order to 10 of 11 that really have none."}, "notes": ["The moments are spins alone, and a site's is that within a sphere whose radius is about 0.4 of its atom's shortest bond.", "A label such as O1 counts that element's sites, in the structure's order.", "The values with spin–orbit coupling rest on a further run, with no atom moved and the spins started along c. All the others leave it out.", "Nearly all the compounds of Fr from which the hull is built are copies of like elements' compounds, so a missing competing phase is likelier than usual.", "In our tests on oxides, the gap in r²SCAN with a U missed measured ones by 0.5 eV on average, and was about as often too wide as too narrow."], "caution": "Some of these results are doubtful; see the notes after them.", "values": {"magnetic_order": "antiferromagnetic", "kind_of_order_is_decided_in_this_method": true, "net_moment_μB_per_formula_unit": 0.0, "site_moments_μB": {"Co": [2.47, -2.47], "O1": [0.05, -0.05], "O2": [0.05, -0.05], "O3": [0.04, -0.04]}, "with_spin_orbit": {"sizes_of_spin_moments_μB": {"Co": 2.47}}, "without_it_on_the_same_k_points": {"sizes_of_spin_moments_μB": {"Co": 2.47}}, "list_of_orders": [{"order": "the ground state's order (spins opposed in half of the Co–Co pairs at 5.18 Å, all at 5.90 Å and none at 6.78 Å)", "energy_meV_per_magnetic_atom": -2.4}, {"order": "spins opposed in half of the Co–Co pairs at 5.18 Å, all at 5.90 Å and half at 6.78 Å", "energy_meV_per_magnetic_atom": -2.3}, {"order": "spins opposed in half of the Co–Co pairs at 5.18 Å, all at 5.90 Å and all at 6.78 Å", "energy_meV_per_magnetic_atom": -2.2}, {"order": "spins opposed in all of the Co–Co pairs at 5.18 Å, none at 5.90 Å and all at 6.78 Å", "energy_meV_per_magnetic_atom": -1.7}, {"order": "parallel spins", "energy_meV_per_magnetic_atom": 0}]}, "structure": {"cell": {"a": 5.902, "b": 12.839, "c": 8.259}, "sites": [["Fr", "4a", 0, 0.0779, 0], ["Fr", "4a", 0, 0.406, 0.144], ["Co", "4a", 0, 0.2093, 0.4204], ["Si", "4a", 0, 0.2982, 0.7068], ["O", "4a", 0, 0.173, 0.6597], ["O", "4a", 0, 0.3526, 0.5253], ["O", "8b", 0.2262, 0.3326, 0.8077]], "relaxed_in": "r²SCAN+U (U = 2.3 eV on Co)", "starting_structure": "a guess, made by putting other elements into another crystal's structure, with its cell estimated from like compounds, by learned potentials and a fit to DFT's volumes"}, "ground_state": {"method": "r²SCAN+U", "program": "dft", "energy_above_hull_meV_per_atom": 0}, "notes_on_the_results": {"notes": ["By their coarse meshes of k-points, the list's energies can be several meV off.", "Spins are opposed in half of the Co–Co pairs at 5.18 Å and in all at 5.90 Å. The spins form (110) layers 2.2 to 3.1 Å apart, two up and two down.", "This is the lowest state found from ten collinear starts. The list's distances and energies, per Co, are from rougher runs with fewer k-points, on the structure relaxed from parallel spins. With the full k-points, and relaxed only where that promised a gain, this state lies 2.3 meV per Co below parallel spins. Relaxing this order promised next to no gain, so its structure is the one to which the parallel start relaxed. The list leaves out further states, from −1.6 up.", "The electrons with a U may settle in several states, and this is the lowest that a search found in this cell."]}}